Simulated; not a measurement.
{"guest": "O", "face": "Cu(110)", "about": "O on the face and between the atoms under it. That bears on whether it gathers at the face of a growing film of Cu, or is buried in it.", "coverage": "1 O atom in the cell, or 1.8 on each nm²", "method": "Plane-wave PAW DFT in VASP 6.6.1, with its usual datasets at 450 eV. rev-vdW-DF2 made the structures, from the proposals of the learned potential PET-MAD. RPBE, BEEF-vdW and r²SCAN+rVV10 are single points on those, with all lengths scaled to each one's own lattice. The face is an ideal one, in a small cell with no other defect, and energies are electronic unless they say otherwise. The slab is Cu54, 10.1 Å thick with its lowest 18 atoms held, in a cell of 0.55 nm² by 23.7 Å. Its k-mesh is 3×3 for structures and 7×7 for energies, which are extrapolated from a Gaussian smearing of 0.2 eV, and have a dipole correction. The slab's runs have no spin, and each state was tested for a magnet from one start in rev-vdW-DF2. Against rev-vdW-DF2's, lengths are +2.0% in RPBE, +1.6% in BEEF-vdW, -1.0% in r²SCAN+rVV10. A depth is measured from the surface that a ball of radius 4 Å traces as it rolls over the film's nuclei. An atom is on the face where that is negative, shallow down to 2.15 Å, and deep from there to 4.3 Å.", "search": "PET-MAD relaxed 136 starts of the atom, on the face and under it, and found 9 minima that leave the other atoms on their sites. DFT relaxed the lowest few of each zone, and also started in up to three shallow holes where PET-MAD has no minimum. A zone's state is the lowest that ended there. Any structure in which whole planes of the film had slid was set aside, even if lower, since these values are for the unfaulted film. PET-MAD then tried 16 bands between near minima, and 48 pushes of the atom. A top is the highest saddle that DFT converged on the lowest route that was found between two states, and was followed down on both sides. A route may begin at any site on the face whose depth is less than −0.8 Å, since moves along the face are taken to be easier. A lower state or route may exist, and a hop this near the face needn't have the bulk's barrier.", "known_errors": ["Our check against measurements, mostly quoted ones, had only lone atoms in pure metals, with no halogen and only two on a lattice site. It added the interstitials' zero-point energies. For the deepest H's energy against the enthalpy of solution in the bulk, in 14 cases (H), rev-vdW-DF2 was off by a mean 0.11 eV (24% of their mean size), and by 21% in the changes between them, which met our mark. The first figure is 42% in RPBE, 52% in BEEF-vdW and 23% in r²SCAN+rVV10. For the face's state against the deepest, beside the enthalpy of segregation, in 15 cases (C, S, Si and H), rev-vdW-DF2 was off by a mean 0.29 eV (23% of their mean size), and by 56% in the changes between them, which missed our mark. The first figure is 25% in RPBE, 25% in BEEF-vdW and 30% in r²SCAN+rVV10. Those on a lattice site were off by 0.70 eV (50%) and 0.75 eV (79%), against measurements that we had marked beforehand as weak.", "For the barriers against measured ones, most of which are of diffusion in the bulk and were set beside the inner hop's, in 15 cases (C, H, N and O), rev-vdW-DF2 was off by a mean 0.24 eV (18% of their mean size), and by 34% in the changes between them, which missed our mark. The first figure is 17% in RPBE, 19% in BEEF-vdW and 19% in r²SCAN+rVV10.", "In random samples, the differences between a case's states and tops moved by a mean 0.01 eV (1% of their mean size) and at most 0.10 eV, in 174 cases, with two more k-points each way in rev-vdW-DF2. Lone atoms' formation energies then moved by a mean 0.01 eV (1% of their mean size) and at most 0.14 eV, in 171 cases. The Bader charges' grid wasn't tested.", "Our DFT code, a second code with its own datasets, differed on the energies between states and tops by a mean 0.02 eV (1% of their mean size) and at most 0.14 eV, in 122 cases, and in r²SCAN+rVV10 by a mean 0.02 eV (1% of their mean size) and at most 0.15 eV, in 122 cases. It didn't repeat the formation energies.", "On lattice sites, a larger slab moved those differences in rev-vdW-DF2 by a mean 0.11 eV (13% of their mean size) and at most 0.53 eV, in 18 cases, and the formation energies by a mean 0.09 eV (5% of their mean size) and at most 0.59 eV, in 20 cases.", "Between the atoms, a larger slab moved those differences in rev-vdW-DF2 by a mean 0.08 eV (4% of their mean size) and at most 0.37 eV, in 9 cases, and the formation energies by a mean 0.05 eV (4% of their mean size) and at most 0.20 eV, in 9 cases.", "With three times the starts, on the same potential, 1 of 119 states and 1 of 15 tops were new or over 0.05 eV lower."], "states": {"on the face": {"formation_energy_eV": {"from": "H2O less H2, in the gas", "rev-vdW-DF2": 0.65, "RPBE": 1.0, "BEEF-vdW": 0.78, "r²SCAN+rVV10": 0.58, "range": "0.42 eV, 56% of their mean size", "signs": "agree"}, "in_rev-vdW-DF2": {"depth_Å": -1.24, "height_over_the_clean_face's_outermost_atoms_Å": 0.72, "nearest_neighbours_Å": {"Cu": [1.88, 1.88, 2.0]}, "bader_charge_e": -0.95, "largest_move_of_a_film_atom_Å": 0.13, "strain_energy_of_the_film_without_its_guests_on_the_structures_mesh_eV": 0.11, "wavenumbers_cm-1": "282 388 426", "it_and_its_neighbours_Å": "O 0.00 0.00 0.72; Cu 0.63 1.66 0.09; Cu 1.53 -0.90 0.09; Cu -0.70 -0.25 -1.14"}}, "shallow": {"formation_energy_eV": {"from": "H2O less H2, in the gas", "rev-vdW-DF2": 2.13, "RPBE": 2.53, "BEEF-vdW": 2.18, "r²SCAN+rVV10": 2.18, "range": "0.40 eV, 18% of their mean size", "signs": "agree"}, "energy_over_that_on_the_face_eV": {"rev-vdW-DF2": 1.48, "RPBE": 1.53, "BEEF-vdW": 1.41, "r²SCAN+rVV10": 1.6, "range": "0.19 eV, 13% of their mean size", "signs": "agree"}, "in_rev-vdW-DF2": {"depth_Å": 1.83, "height_over_the_clean_face's_outermost_atoms_Å": -2.27, "nearest_neighbours_Å": {"Cu": [1.96, 1.96, 2.03, 2.03, 2.04, 2.04]}, "bader_charge_e": -1.07, "largest_move_of_a_film_atom_Å": 0.41, "strain_energy_of_the_film_without_its_guests_on_the_structures_mesh_eV": 0.78, "wavenumbers_cm-1": "289 341 430", "it_and_its_neighbours_Å": "O 0.00 0.00 -2.27; Cu -1.84 -0.66 -2.46; Cu 1.84 0.66 -2.46; Cu -0.45 1.27 -0.76; Cu 0.46 -1.27 -0.75; Cu -0.45 1.26 -3.81; Cu 0.45 -1.26 -3.81"}}, "deep": {"formation_energy_eV": {"from": "H2O less H2, in the gas", "rev-vdW-DF2": 2.41, "RPBE": 2.78, "BEEF-vdW": 2.44, "r²SCAN+rVV10": 2.49, "range": "0.37 eV, 15% of their mean size", "signs": "agree"}, "energy_over_that_on_the_face_eV": {"rev-vdW-DF2": 1.76, "RPBE": 1.78, "BEEF-vdW": 1.67, "r²SCAN+rVV10": 1.91, "range": "0.24 eV, 13% of their mean size", "signs": "agree"}, "in_rev-vdW-DF2": {"depth_Å": 3.37, "height_over_the_clean_face's_outermost_atoms_Å": -3.66, "nearest_neighbours_Å": {"Cu": [1.97, 1.97, 1.98, 1.98, 1.99, 1.99]}, "bader_charge_e": -1.08, "largest_move_of_a_film_atom_Å": 0.24, "strain_energy_of_the_film_without_its_guests_on_the_structures_mesh_eV": 0.78, "wavenumbers_cm-1": "376 382 388", "it_and_its_neighbours_Å": "O 0.00 0.00 -3.66; Cu -0.46 1.32 -2.26; Cu 0.47 -1.32 -2.26; Cu -1.87 -0.67 -3.67; Cu 1.87 0.67 -3.67; Cu -0.46 1.30 -5.10; Cu 0.46 -1.30 -5.10"}}}, "barriers": {"rates": "By transition-state theory for one atom, at kT/h over the highest in free energy of the top and the two states, with no tunnelling or count of equivalent paths. Only that atom vibrates, harmonically and as in rev-vdW-DF2, with modes under 50 cm⁻¹ raised to that. At a top it has the two modes across its own motion.", "°C": [200, 300, 400], "from the face to the shallow state": {"route": "PET-MAD's route has 1 saddle.", "inward": {"barrier_eV": {"rev-vdW-DF2": 1.87, "RPBE": 1.92, "BEEF-vdW": 1.76, "r²SCAN+rVV10": 2.07, "range": "0.31 eV, 16% of their mean size"}, "rev-vdW-DF2_zero_point_change_to_the_top_eV": -0.02, "rev-vdW-DF2_prefactor_at_300_°C_per_s": "6.9e+12", "log10_rate_constant_per_s": {"rev-vdW-DF2": [-6.9, -3.5, -1.0], "RPBE": [-7.5, -3.9, -1.4], "BEEF-vdW": [-5.7, -2.4, -0.1], "r²SCAN+rVV10": [-9.0, -5.2, -2.5], "range": [3.3, 2.8, 2.4]}}, "outward": {"barrier_eV": {"rev-vdW-DF2": 0.39, "RPBE": 0.39, "BEEF-vdW": 0.35, "r²SCAN+rVV10": 0.47, "range": "0.12 eV, 30% of their mean size"}, "rev-vdW-DF2_zero_point_change_to_the_top_eV": -0.02, "rev-vdW-DF2_prefactor_at_300_°C_per_s": "6.5e+12", "log10_rate_constant_per_s": {"rev-vdW-DF2": [8.8, 9.5, 10.0], "RPBE": [8.8, 9.5, 10.0], "BEEF-vdW": [9.3, 9.9, 10.4], "r²SCAN+rVV10": [8.0, 8.8, 9.5], "range": [1.3, 1.1, 0.9]}}, "top_in_rev-vdW-DF2": {"depth_Å": 1.05, "height_over_the_clean_face's_outermost_atoms_Å": -1.5, "nearest_neighbours_Å": {"Cu": [1.94, 1.95, 1.99, 2.21, 2.32]}, "bader_charge_e": -1.01, "largest_move_of_a_film_atom_Å": 1.16, "strain_energy_of_the_film_without_its_guests_on_the_structures_mesh_eV": 1.38, "wavenumbers_cm-1": "319 422", "it_and_its_neighbours_Å": "O 0.00 0.00 -1.50; Cu 1.23 -0.87 -0.29; Cu -0.24 1.82 -0.85; Cu -1.68 -0.10 -2.56; Cu 1.73 1.07 -2.38; Cu -1.73 -0.15 0.03"}, "minima_on_its_two_sides_in_rev-vdW-DF2": {"outer": {"is": "on the face", "depth_Å": -1.25, "eV_against_the_top_on_the_structures_mesh": -1.89}, "inner": {"is": "shallow", "depth_Å": 1.84, "eV_against_the_top_on_the_structures_mesh": -0.35}}}, "from the shallow state to the deep state": {"route": "PET-MAD's route has 2 saddles, of which DFT tried the highest 2. DFT tried the tops of 3 routes.", "inward": {"barrier_eV": {"rev-vdW-DF2": 0.67, "RPBE": 0.62, "BEEF-vdW": 0.61, "r²SCAN+rVV10": 0.76, "range": "0.15 eV, 23% of their mean size"}, "rev-vdW-DF2_zero_point_change_to_the_top_eV": -0.01, "rev-vdW-DF2_prefactor_at_300_°C_per_s": "5.0e+12", "log10_rate_constant_per_s": {"rev-vdW-DF2": [5.6, 6.8, 7.7], "RPBE": [6.2, 7.4, 8.2], "BEEF-vdW": [6.2, 7.4, 8.2], "r²SCAN+rVV10": [4.7, 6.1, 7.1], "range": [1.5, 1.3, 1.1]}}, "outward": {"barrier_eV": {"rev-vdW-DF2": 0.39, "RPBE": 0.37, "BEEF-vdW": 0.35, "r²SCAN+rVV10": 0.45, "range": "0.10 eV, 26% of their mean size"}, "rev-vdW-DF2_zero_point_change_to_the_top_eV": -0.01, "rev-vdW-DF2_prefactor_at_300_°C_per_s": "6.0e+12", "log10_rate_constant_per_s": {"rev-vdW-DF2": [8.7, 9.5, 10.0], "RPBE": [9.0, 9.7, 10.2], "BEEF-vdW": [9.1, 9.8, 10.2], "r²SCAN+rVV10": [8.1, 8.9, 9.5], "range": [1.0, 0.9, 0.7]}}, "top_in_rev-vdW-DF2": {"depth_Å": 3.26, "height_over_the_clean_face's_outermost_atoms_Å": -3.44, "nearest_neighbours_Å": {"Cu": [1.88, 1.89, 1.93, 2.17, 2.31]}, "bader_charge_e": -1.02, "largest_move_of_a_film_atom_Å": 0.66, "strain_energy_of_the_film_without_its_guests_on_the_structures_mesh_eV": 1.33, "wavenumbers_cm-1": "401 527", "it_and_its_neighbours_Å": "O 0.00 0.00 -3.44; Cu 1.15 -0.41 -2.01; Cu -1.84 0.36 -3.68; Cu 0.80 -0.33 -5.16; Cu -0.59 -2.08 -3.66; Cu -0.09 2.04 -2.36"}, "minima_on_its_two_sides_in_rev-vdW-DF2": {"outer": {"is": "deep", "depth_Å": 3.25, "eV_against_the_top_on_the_structures_mesh": -0.09}, "inner": {"is": "deep", "depth_Å": 3.37, "eV_against_the_top_on_the_structures_mesh": -0.39}}}}, "run_times": ["rev-vdW-DF2 single points on a crystal at several volumes in VASP (1 atoms): 406 s on 16 vCPUs (AMD EPYC).", "RPBE single points on a crystal at several volumes in VASP (1 atoms): 24 s on 16 vCPUs (AMD EPYC).", "BEEF-vdW single points on a crystal at several volumes in VASP (1 atoms): 333 s on 16 vCPUs (AMD EPYC).", "r²SCAN+rVV10 single points on a crystal at several volumes in VASP (1 atoms): 81 s on 16 vCPUs (AMD EPYC).", "a search with the learned potential PET-MAD, 6 runs (54 to 55 atoms): 18 to 676 s each on 16 vCPUs (AMD EPYC, Intel Xeon).", "rev-vdW-DF2 relaxation of a slab in VASP, with the learned potential PET-MAD choosing the steps, 12 runs (54 to 55 atoms): 456 to 2,332 s each on 16 vCPUs (AMD EPYC, Intel Xeon).", "rev-vdW-DF2 single point on a slab in VASP, with Bader's charges by critic2, 8 runs (54 to 55 atoms): 1,038 to 1,769 s each on 16 vCPUs (AMD EPYC, Intel Xeon).", "RPBE, BEEF-vdW and r²SCAN+rVV10 single points on a slab in VASP, 6 runs (54 to 55 atoms): 4,375 to 9,403 s each on 16 vCPUs (AMD EPYC, Intel Xeon).", "rev-vdW-DF2 test for spin in VASP (54 atoms): 1,312 s on 16 vCPUs (AMD EPYC).", "rev-vdW-DF2 test for spin, force constants of a guest, and single point without it in VASP, 6 runs (55 atoms): 1,670 to 3,692 s each on 16 vCPUs (AMD EPYC, Intel Xeon).", "rev-vdW-DF2 search for a saddle in VASP, with the learned potential PET-MAD choosing the steps, 5 runs (55 atoms): 1,096 to 1,527 s each on 16 vCPUs (AMD EPYC, Intel Xeon).", "rev-vdW-DF2 relaxations from a saddle's two sides in VASP, with the learned potential PET-MAD choosing the steps, 2 runs (55 atoms): 1,939 to 5,006 s each on 16 vCPUs (AMD EPYC).", "rev-vdW-DF2 band between two minima in VASP, with the learned potential PET-MAD choosing the steps (55 atoms): 8,372 s on 32 vCPUs (Intel Xeon).", "rev-vdW-DF2 relaxation of a molecule, and its single points in four functionals, in VASP, 2 runs (2 to 3 atoms): 132 to 209 s each on 16 vCPUs (AMD EPYC)."]}